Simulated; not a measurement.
{"material": "amorphous Zn₅₀Si₃₀W₂₀ oxide", "nominal_atomic_percent": {"O": 62.96, "Si": 11.11, "W": 7.41, "Zn": 18.52}, "how_its_cells_were_made": "The learned potential PET-MAD-S 1.6 cooled 6 melts of about 99 atoms (starting temperature 3500 to 3900 K) at 76 to 85 K/ps, with its pressure corrected to DFT's, to 45% of their starting temperature, and then to 300 K in a few ps. VASP, in r²SCAN+rVV10 without spin, then relaxed each glass's atoms and volume at 0 K. Springs kept the hot anions from pairing. So fast a quench leaves more disorder than a real glass has, and the composition may really crystallise or unmix.", "cell": "Number 6 of 6. One cell's values scatter about the glass's.", "atoms_in_the_cell": {"O": 61, "Si": 11, "W": 7, "Zn": 18}, "structure": {"method": "A learned potential's quench, last relaxed in r²SCAN+rVV10 by our DFT code.", "cubic_cell_side_angstrom": 10.913, "positions_angstrom": {"O": [[2.58, 4.58, 9.69], [1.33, 4.3, 1.74], [5.32, 4.45, 9.62], [2.53, 9.44, 10.32], [0.23, 3.7, 3.99], [5.11, 9.12, 9.29], [7.26, 8.11, 10.53], [10.07, 2.7, 1.8], [1.46, 1.81, 5.35], [3.08, 10.44, 7.64], [4.9, 7.02, 10.91], [7.66, 8.87, 7.48], [6.21, 6.71, 8.58], [8.86, 2.04, 10.24], [3.36, 4.26, 3.61], [9.68, 7.22, 9.22], [6.99, 3.13, 7.93], [0.65, 1.32, 10.6], [3.22, 0.64, 0.73], [5.97, 2.43, 4.27], [5.95, 0.34, 1.34], [7.98, 4.7, 10.06], [10.02, 0.91, 8.03], [7.53, 8.68, 4.81], [4.61, 1.47, 6.42], [1.19, 7.07, 10.79], [10.73, 9.58, 10.37], [1.75, 6.34, 3.4], [8.06, 5.47, 7.26], [8.01, 5.81, 4.07], [8.09, 6.38, 1.51], [6.45, 8.39, 2.14], [5.13, 8.73, 6.5], [8.45, 0.04, 2.92], [0.0, 10.69, 1.9], [10.01, 6.96, 6.14], [5.84, 5.39, 2.45], [7.23, 0.35, 6.69], [3.42, 7.29, 8.48], [3.79, 8.05, 3.53], [5.19, 1.27, 9.58], [4.88, 2.99, 1.13], [5.38, 5.17, 6.36], [9.62, 1.86, 4.96], [0.83, 5.7, 7.85], [10.53, 10.06, 5.96], [1.26, 8.53, 8.16], [5.8, 10.7, 4.61], [10.21, 8.94, 3.64], [8.96, 8.84, 1.43], [3.67, 1.16, 3.99], [10.75, 3.77, 9.24], [1.42, 8.29, 5.05], [3.41, 5.75, 1.41], [3.01, 6.58, 5.72], [7.82, 3.77, 2.28], [2.82, 3.91, 6.97], [1.54, 2.18, 8.36], [10.9, 3.56, 6.63], [1.55, 1.88, 2.69], [1.54, 10.51, 4.03]], "Si": [[9.64, 9.95, 2.38], [2.08, 1.09, 3.98], [0.43, 9.56, 4.71], [7.68, 7.93, 1.17], [7.48, 5.32, 2.59], [0.52, 3.12, 2.48], [5.87, 7.73, 9.81], [2.45, 5.14, 2.55], [5.07, 1.24, 4.86], [2.61, 7.37, 4.34], [0.05, 2.73, 5.28]], "W": [[6.68, 9.53, 6.14], [1.62, 4.08, 8.3], [3.28, 9.11, 8.77], [4.81, 1.3, 0.41], [0.26, 8.07, 9.65], [10.45, 1.94, 9.41], [6.84, 4.72, 8.72]], "Zn": [[4.67, 6.85, 6.99], [9.96, 5.15, 6.92], [4.8, 7.29, 2.13], [1.34, 10.71, 0.59], [8.69, 7.35, 7.6], [4.99, 4.91, 0.54], [7.02, 5.31, 5.57], [5.12, 3.56, 3.04], [3.7, 4.69, 5.47], [2.75, 1.42, 7.08], [1.07, 7.21, 6.66], [8.73, 3.49, 0.56], [8.76, 1.99, 3.14], [6.02, 1.49, 7.81], [9.22, 0.47, 6.36], [9.1, 7.49, 4.55], [6.61, 10.19, 2.89], [2.95, 6.36, 10.42]]}}, "density": {"method": "The volume that VASP's r²SCAN+rVV10 gave after the learned potential's quench.", "known_error": "It was 4% from the measured density (root mean square) in 45 oxide glasses and dense films.", "g_per_cm3": 4.79}, "thermal_conductivity": {"method": "Calculated by the harmonic theory of Allen and Feldman, in r²SCAN+rVV10 without spin, by our plane-wave PAW DFT code. That relaxed the cell's atoms again at its volume, to 0.003 eV/Å, and found its force constants by perturbation theory, at 500 eV and Γ. They were interpolated to 4×4×4 wavevectors, with the long-ranged forces of the Born charges. A mode's diffusivity sums its couplings to the others by the heat flux, and we gave that sum's delta function a Gaussian's standard deviation of 1.2 meV, which is four spacings of the lower half of the modes. The modes have Bose–Einstein statistics, and the structure is frozen at every temperature. Anharmonicity, the long free paths of sound waves, any electrons' heat and a film's interfaces are left out.", "known_error": "It usually reads low, and it failed its check on films. For about 55 bulk oxide glasses at room temperature, it gave a median 0.8 of the measured value, and 0.65 to 1.1 for eight in ten. About a quarter of those were measured as diffusivities, which we multiplied by our own heat capacities. For 19 oxide and nitride films the median was 0.8 too, but that range was 0.5 to 1.6, and it predicted the changes between one laboratory's films no better than assuming none. In–Zn and In–Ga–Zn oxides read 0.45 to 0.75, and no oxide of Hf or Zr could be checked. Other temperatures are nearly unchecked, and the cold values can be much lower still, as Si₃N₄'s was at 100 K.", "at_300_k_w_per_m_k": 0.55, "along_x_y_and_z_at_300_k_w_per_m_k": [0.582, 0.549, 0.518], "by_temperature_w_per_m_k": {"100 K": 0.331, "150 K": 0.422, "200 K": 0.48, "250 K": 0.52, "300 K": 0.55, "400 K": 0.589, "500 K": 0.612, "600 K": 0.627}}, "dielectric_response": {"method": "Perturbation theory in r²SCAN+rVV10 by our DFT code, on a shifted 2×2×2 mesh, with the ions' part from the harmonic modes at Γ. One soft mode can dominate that part in a cell.", "known_error": "These weren't themselves checked against measurements. In 356 oxide cells both constants were a median 2% above those of a method in VASP, whose static constant erred by about 25% against measured oxides. That one was 1.6 to 1.8 times too high for five of nine films with much La or Zr, and only 0.4 to 0.6 of the four highest measured constants, those of Nb₂O₅, SrTa₂O₆, LaLuO₃ and a bismuth borate.", "electronic_dielectric_constant": 3.15, "static_dielectric_constant": 8.94, "mean_born_charges_e": {"O": -1.77, "Si": 3.26, "W": 4.53, "Zn": 2.23}}, "run_times": ["r²SCAN+rVV10 relaxation, perturbation theory with a field and Allen–Feldman sums in our DFT code (97 atoms): 459 s on 16 vCPUs (AMD EPYC)."]}